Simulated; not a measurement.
{"formula": "Ba2ZnOsO6", "space_group": "Fm-3m", "property": "orbital make-up of the electronic states", "method": {"name": "r²SCAN, with Löwdin's projections of the states", "program": "our DFT code", "known_error": "In our tests on 61 crystals, our DFT code and VASP agreed within 0.05 eV on a centre and 1 point on a share nine times in ten, but another choice of orbitals often changes a share by 10 to 60% of itself, and typically moves a centre by 0.1 eV, or by 0.3 for an early metal's d and 0.7 for a metal's p."}, "notes": ["Our DFT code projects the states on free atoms' orbitals, made orthogonal by Löwdin's method, and our own script averages over energy, so counts and shares are approximate.", "A shell's centre is the mean energy of the middle 80% of its filled states, over all its element's atoms, and its marks are the means around their 10% and 90% points. Its count includes its share of the bonds, so a formally empty shell has one too.", "What a shell has below the lowest energy that is counted, as in the 2s bands of N, O and F, is left out, so its count can be short.", "In our tests against measurement (in arXiv:1505.05245 and arXiv:2007.11150), r²SCAN put the d states of Zn and Cd 1.6 to 3.2 eV too high.", "Energies are from the Fermi level, and states are counted down to −12 eV, or −17 for Ba 5p and Zn 3d. A shell may have gaps between its marks, so its centre is a mean and needn't be a level. Weight in a distant band can pull a mark far out, and the centre too.", "Densities of states are of both spins, and are converged to about 5%, except beside narrow peaks and in dips. Those at the Fermi level are averaged over about 0.1 eV, so beside a steep edge they take in its tail.", "The rest of the states lies in shells that aren't named, such as most elements' outer s, or in no orbital, as between the atoms. Most metals' empty p shells aren't projected on, so their neighbours' counts and shares take in part of that weight.", "The empty d shell of Ba is projected on for the shares, and not for the counts.", "The d shell of Ba is wide enough to take in part of the neighbours' states, so its weight at the Fermi level can be too high.", "These states are calculated without spin–orbit coupling, which would split Ba 5p and Os 5d.", "The remaining notes are on the crystal's structure and ground state.", "Without a U, r²SCAN can turn an insulating oxide or halide with moments into a metal.", "The magnetic orders were compared without spin–orbit coupling, which is strong on Os, and can change which is lowest.", "r²SCAN can give a metal moments that are too large, or that the real one lacks, and can choose the wrong order."], "caution": "The crystal's structure or ground state is in some doubt; see the notes after the results.", "values": {"filled_shells": {"Ba 5p": {"electrons_per_atom": 5.9, "centre_eV": -11.63, "lower_mark_eV": -12.0, "upper_mark_eV": -10.1}, "Zn 3d": {"electrons_per_atom": 9.9, "centre_eV": -5.87, "lower_mark_eV": -6.9, "upper_mark_eV": -3.8}, "Os 5d": {"electrons_per_atom": 5.1, "centre_eV": -5.29, "lower_mark_eV": -7.3, "upper_mark_eV": -0.3}, "O 2p": {"electrons_per_atom": 5.1, "centre_eV": -3.54, "lower_mark_eV": -6.8, "upper_mark_eV": -1.8}}, "states_at_the_fermi_level_per_eV_per_atom": 0.54, "mean_states_per_eV_per_atom_in_ranges_from_the_fermi_level": {"−1.5 to 0 eV": 0.14, "−0.3 to 0 eV": 0.48, "0 to 0.3 eV": 0.34, "0 to 1.5 eV": 0.27}, "shares_at_the_fermi_level_percent": {"O 2p": 50, "Os 5d": 43, "Ba 5d": 3, "the rest": 3}, "states_at_the_fermi_level_per_eV_per_atom_of_its_element": {"Ba 5d": 0.094, "Zn 3d": 0.012, "Os 5d": 2.36, "O 2p": 0.45}}, "structure": {"cell": {"a": 8.092}, "sites": [["Ba", "8c", 0.25, 0.25, 0.25], ["Zn", "4a", 0, 0, 0], ["Os", "4b", 0.5, 0.5, 0.5], ["O", "24e", 0.2613, 0, 0]], "relaxed_in": "r²SCAN", "starting_structure": "a calculated one from the Open Quantum Materials Database"}, "ground_state": {"method": "r²SCAN", "program": "our DFT code", "energy_above_hull_meV_per_atom": 0, "magnetic_order": "ferromagnetic"}, "notes_on_the_results": {"notes": ["Within 1.5 eV of the Fermi level the density of states, per eV and atom and averaged over about 0.1 eV, is highest (0.59) at −0.05 eV. It stays above half of that from −0.33 to +0.18 eV. Unaveraged, it is under 0.002, as in a gap or a very light band, from about −1.42 to −0.72 eV.", "The remaining notes are on the crystal's structure and ground state.", "The Os ions lie on a symmetry axis and, by a rough count from the net moment, may have their d level partly filled. Uniform strains that split it led to no clearly lower state, but no run started from a Jahn–Teller distortion that alternates from ion to ion. So r²SCAN could have missed a gap that needs such a distortion, or an order of the orbitals or charges."]}, "run_times": {"this_property": ["Our DFT code, r²SCAN single point with density of states, 2 runs (10 atoms, 8×8×8 k-mesh, 14×14×14 k-mesh for the density of states, spin-polarised): 13 to 14 s each on 16 vCPUs (AMD EPYC).", "Of these, the runs added for the analysis of the shells (methods run: r²SCAN) used 3.5 vCPU-minutes.", "Of these, the runs added for the analysis of the Fermi level (methods run: r²SCAN) used 3.7 vCPU-minutes.", "A calculation may also rest on runs that weren't added for it."]}}